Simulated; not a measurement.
{"formula": "Ba2InAsO", "space_group": "P2_1/m", "property": "orbital make-up of the electronic states", "method": {"name": "r²SCAN+rVV10, with Löwdin's projections of the states", "program": "our DFT code", "known_error": "In our tests on 61 crystals, our DFT code and VASP agreed within 0.05 eV on a centre and 1 point on a share nine times in ten, but another choice of orbitals often changes a share by 10 to 60% of itself, and typically moves a centre by 0.1 eV, or by 0.3 for an early metal's d and 0.7 for a metal's p."}, "notes": ["Our DFT code projects the states on free atoms' orbitals, made orthogonal by Löwdin's method, and our own script averages over energy, so counts and shares are approximate.", "A shell's centre is the mean energy of the middle 80% of its filled states, over all its element's atoms, and its marks are the means around their 10% and 90% points. Its count includes its share of the bonds, so a formally empty shell has one too.", "What a shell has below the lowest energy that is counted, as in the 2s bands of N, O and F, is left out, so its count can be short.", "Energies are from the valence-band top, and states are counted down to −12 eV, or −17 for Ba 5p, In 5s and As 4s. A shell may have gaps between its marks, so its centre is a mean and needn't be a level. Weight in a distant band can pull a mark far out, and the centre too.", "The shares of the highest filled and the lowest empty state are means over any states that are degenerate with them. Those within 0.3 eV can differ, since a flatter band nearby can outweigh that state.", "The rest of the states lies in shells that aren't named, such as most elements' outer s, or in no orbital, as between the atoms. Most metals' empty p shells aren't projected on, so their neighbours' counts and shares take in part of that weight.", "The empty d shell of Ba is projected on for the shares, and not for the counts.", "The d shell of Ba is wide enough to take in part of the neighbours' states, so its weight in the filled states can be too high.", "These states are calculated without spin–orbit coupling, which would split Ba 5p and In 5p.", "The remaining notes are on the crystal's structure and ground state.", "The gap of an oxide of Zn, Cd, In or tetravalent Sn in r²SCAN+rVV10 is often half the real one."], "structure": {"cell": {"a": 6.993, "b": 4.378, "c": 9.621, "beta": 103.62}, "sites": [["Ba", "2e", 0.2108, 0.25, 0.4734], ["Ba", "2e", 0.2253, 0.25, 0.8832], ["In", "2e", 0.7291, 0.25, 0.8179], ["As", "2e", 0.5257, 0.25, 0.2682], ["O", "2e", 0.9296, 0.25, 0.6622]], "relaxed_in": "r²SCAN+rVV10", "starting_structure": "a calculated one from the Alexandria database"}, "values": {"filled_shells": {"Ba 5p": {"electrons_per_atom": 5.9, "centre_eV": -13.3, "lower_mark_eV": -13.7, "upper_mark_eV": -12.5}, "In 5s": {"electrons_per_atom": 1.4, "centre_eV": -4.5, "lower_mark_eV": -7.3, "upper_mark_eV": -0.7}, "In 5p": {"electrons_per_atom": 1.7, "centre_eV": -2.11, "lower_mark_eV": -6.9, "upper_mark_eV": -0.5}, "As 4s": {"electrons_per_atom": 1.7, "centre_eV": -10.01, "lower_mark_eV": -11.2, "upper_mark_eV": -7.9}, "As 4p": {"electrons_per_atom": 4.3, "centre_eV": -1.84, "lower_mark_eV": -4.0, "upper_mark_eV": -0.7}, "O 2p": {"electrons_per_atom": 5.2, "centre_eV": -3.25, "lower_mark_eV": -4.6, "upper_mark_eV": -2.5}}, "shares_within_0.3_eV_of_the_valence_band_top_percent": {"As 4p": 36, "Ba 5d": 24, "In 5p": 15, "In 5s": 11, "O 2p": 6, "As 4s": 1, "the rest": 7}, "shares_within_0.3_eV_of_the_conduction_band_bottom_percent": {"Ba 5d": 63, "In 5p": 14, "As 4p": 6, "O 2p": 4, "In 5s": 2, "As 4s": 2, "the rest": 9}, "shares_of_the_highest_filled_state_percent": {"As 4p": 33, "Ba 5d": 26, "In 5p": 15, "In 5s": 12, "O 2p": 9, "As 4s": 1, "the rest": 3}, "shares_of_the_lowest_empty_state_percent": {"Ba 5d": 45, "In 5p": 20, "As 4p": 8, "As 4s": 7, "In 5s": 6, "O 2p": 1, "the rest": 12}}, "ground_state": {"method": "r²SCAN+rVV10", "program": "our DFT code", "energy_above_hull_meV_per_atom": 71, "magnetic_order": "none"}, "notes_on_the_results": {"notes": ["The highest energy at which Ba 5p holds most of the states is −12.66 eV, and the next band begins 2.30 eV above that."]}, "run_times": {"this_property": ["Our DFT code, r²SCAN+rVV10 single point with density of states, 2 runs (10 atoms, 105 k-points, 624-point k-mesh for the density of states): 29 to 35 s each on 16 vCPUs (AMD EPYC).", "Of these, the runs added for the analysis of the shells (methods run: r²SCAN+rVV10) used 7.7 vCPU-minutes.", "Of these, the runs added for the analysis of the band edges (methods run: r²SCAN+rVV10) used 9.3 vCPU-minutes.", "A calculation may also rest on runs that weren't added for it."]}}